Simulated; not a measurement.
{"formula": "LaTe", "space_group": "Fm-3m", "property": "relaxed structure and formation energy", "method": {"name": "r²SCAN+rVV10", "program": "dft", "known_error": "On compounds with a large volume per atom in our tests, it missed measured formation enthalpies by 0.06 eV per atom and volumes by 1.7% on average. Its competing phases and elements may have used any of our builds. Put on one zero, their energies agreed within 0.13 meV per atom in nine of ten, but about one magnetic run in fifty ended in another state."}, "notes": ["A learned potential took the relaxation's first steps, and DFT finished it. No distortion of lower symmetry was looked for, except any that an order of spins or orbitals brings, so the crystal may be unstable against one.", "The values with spin–orbit coupling rest on a further run, with no atom moved. All the others leave it out.", "The hull is built from a list of measured and predicted phases of these elements, in the same method. Most of those were relaxed by a learned potential and then loosely by DFT, which in a few left the potential's cell as it was.", "The states at the Fermi level are averaged over about 0.1 eV.", "The formation energy is relative to double hcp La and trigonal Te."], "structure": {"cell": {"a": 6.462}, "sites": [["La", "4a", 0, 0, 0], ["Te", "4b", 0.5, 0.5, 0.5]], "relaxed_in": "r²SCAN+rVV10", "before_relaxation": {"source": "a measured one from the Crystallography Open Database", "space_group": "Fm-3m", "cell": {"a": 6.436}, "sites": [["La", "4a", 0, 0, 0], ["Te", "4b", 0.5, 0.5, 0.5]]}}, "values": {"formation_energy_eV_per_atom": -1.842, "energy_above_hull_meV_per_atom": 0, "cohesive_energy_eV_per_atom": 5.21, "band_gap_eV": 0.0, "states_at_fermi_level_per_eV_per_atom": 0.69, "unenhanced_sommerfeld_coefficient_mJ_per_K2_per_mol_of_atoms": 1.64, "density_g_per_cm3": 6.56, "volume_Å3_per_atom": 33.73, "magnetic_order": "none", "formation_energy_with_spin_orbit_eV_per_atom": -1.836, "band_gap_with_spin_orbit_eV": 0.0, "states_at_fermi_level_with_spin_orbit_per_eV_per_atom": 0.69, "dimensions_of_bonding": 3, "is_polar": false, "nearest_neighbours_Å": {"La–Te": 3.23}, "neighbours": {"La": "6 Te at 3.23 Å [LaTe₆ octahedron]", "Te": "6 La at 3.23 Å"}, "lowest_mixture_of_other_formulas": [{"formula": "La5Te6", "space_group": "C2/m", "share_of_atoms": 0.611, "formation_energy_eV_per_atom": -1.848, "structure_is_from": "OQMD"}, {"formula": "La4Te3", "space_group": "I-43d", "share_of_atoms": 0.389, "formation_energy_eV_per_atom": -1.552, "structure_is_from": "Alexandria"}], "energy_above_that_mixture_meV_per_atom": -109}, "measured": ["Measured at an unlisted temperature: a = 6.436 Å (Ramsey et al., Inorganic Chemistry 4, 1154, 1965; COD 4344351). The relaxed volume is 1.2% larger.", "The measured bulk modulus is 60.6 GPa (quoted by Vaitheeswaran et al., arXiv:cond-mat/0701778, 2007).", "The measured Debye temperature is 175 K, from the low-temperature heat capacity (quoted by Vaitheeswaran et al., arXiv:cond-mat/0701778, 2007).", "The measured pressure of the first change of structure is about 7 GPa, to the CsCl type (quoted by Vaitheeswaran et al., arXiv:cond-mat/0701778, 2007).", "Measured: Sommerfeld coefficient 2.62 mJ/(K²·mol of atoms) (NaCl type, separated from specific heat at medium temperatures).", "Measured: band gap 0 eV (NaCl type, a metal, no gap).", "Measured: density 6.68 g/cm³ (cubic, theoretical density).", "Measured: formation enthalpy -279.2 kJ/mol, or -1.447 eV/atom (298 K, Knudsen effusion mass spectrometry).", "Measured: formation enthalpy -279.2 kJ/mol (298 K, Knudsen effusion mass spectrometry).", "Measured: volume 33.22 Å³/atom (diffraction).", "Measured: volume 33.11 Å³/atom (diffraction)."], "notes_on_the_results": {"notes": ["Through its 6 Te, La shares edges with 12 La, and corners with 6 La (La–Te–La 180°).", "Learned potentials relaxed some other structures of this formula and put them higher, and DFT didn't calculate them. The nearest are in space groups P-6m2 and P6_3/mmc, and are estimated to lie about 90 and 95 meV per atom higher.", "The relaxed crystal is itself among the listed phases, one from the Materials Project, and the Materials Project or the COD lists a sample in its space group.", "No lower state came from starting with parallel or opposed spins. The first, coarse run had moments, which died in the relaxation."]}, "run_times": {"relaxation_and_ground_state": ["r²SCAN+rVV10 single point, 8 runs: from 4 s (2 atoms, 5×5×5 k-mesh, spin-polarised) to 9 s (4 atoms, 512 k-points, spin-polarised, light settings) on 4 vCPUs (Intel Xeon), summing to 44 s.", "r²SCAN+rVV10 relaxation, 3 runs (2 atoms): from 9 s to 11 s (both of those: 11×11×11 k-mesh, spin-polarised, 4 steps) on 4 vCPUs (Intel Xeon), summing to 29 s.", "r²SCAN+rVV10 single point with band energies (2 atoms, 9×9×9 k-mesh, bands at 132 k-points): 5 s on 4 vCPUs (Intel Xeon).", "r²SCAN+rVV10 single point with density of states (2 atoms, 13×13×13 k-mesh): 6 s on 4 vCPUs (Intel Xeon).", "r²SCAN+rVV10+SOC single point with density of states (2 atoms, 13×13×13 k-mesh): 5 s on 16 vCPUs (Intel Xeon).", "Together these used 6.9 vCPU-minutes."]}}